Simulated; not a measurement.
{"formula": "Li2HPO3·H2O", "space_group": "P2_1/c", "property": "effective masses", "method": {"name": "r²SCAN+rVV10 without spin–orbit coupling or phonons, as the bare bands' conductivity masses, averaged over each edge's carriers at 300 K", "program": "The DFT code and BoltzTraP2 26.3.1", "known_error": "We have no test on bands as narrow as its holes', whose masses depend strongly on the functional, and whose real carriers often hop as small polarons, while in our tests the electrons' masses of 12 semiconductors were 8% off HSE06's."}, "notes": ["The layers lie in the ab plane.", "A carrier's mass is the harmonic mean over directions.", "The distance to the next band is the least at one k-point, among the states within 0.1 eV of the edge.", "The remaining notes are on the crystal's structure and ground state.", "The gap in r²SCAN+rVV10 is typically 20 to 30% too narrow, by our tests."], "structure": {"cell": {"a": 4.985, "b": 8.975, "c": 16.646, "beta": 93.41}, "sites": [["Li", "4e", 0.1771, 0.1478, 0.0468], ["Li", "4e", 0.1887, 0.6796, 0.6114], ["Li", "4e", 0.3047, 0.6686, 0.9461], ["Li", "4e", 0.3069, 0.1569, 0.4399], ["H", "4e", 0.0755, 0.7358, 0.2511], ["H", "4e", 0.2271, 0.0111, 0.8078], ["H", "4e", 0.2271, 0.0632, 0.288], ["H", "4e", 0.3062, 0.0225, 0.6818], ["H", "4e", 0.2884, 0.0802, 0.1984], ["H", "4e", 0.3886, 0.7341, 0.2426], ["P", "4e", 0.2002, 0.0113, 0.602], ["P", "4e", 0.3023, 0.0019, 0.8905], ["O", "4e", 0.1054, 0.5066, 0.8952], ["O", "4e", 0.18, 0.6394, 0.4222], ["O", "4e", 0.185, 0.1425, 0.9276], ["O", "4e", 0.2238, 0.7112, 0.7281], ["O", "4e", 0.2623, 0.1378, 0.2473], ["O", "4e", 0.3021, 0.1481, 0.5581], ["O", "4e", 0.3106, 0.6331, 0.0671], ["O", "4e", 0.3907, 0.0002, 0.1028]], "relaxed_in": "r²SCAN+rVV10", "starting_structure": "a calculated one from the Materials Project"}, "values": {"electron_mass_mₑ": 1.9, "electron_masses_by_direction_mₑ": {"at 12° from [10−1]": 1.4, "along b": 1.8, "at 28° from the normal to the bc plane": 3.2}, "electron_mass_within_layers_mₑ": 2.0, "electron_density_of_states_mass_mₑ": 2.0, "effective_density_of_conduction_states_at_300_K_per_cm3": 7e+19, "conduction_bottom_at": "Γ", "distance_to_the_next_conduction_band_eV": 0.0, "hole_mass_mₑ": 3.8, "hole_masses_by_direction_mₑ": {"at 8° from the normal to the ab plane": 1.7, "at 8° from a": 8.0, "along b": 14}, "hole_mass_within_layers_mₑ": 9.8, "hole_density_of_states_mass_mₑ": 4.6, "effective_density_of_valence_states_at_300_K_per_cm3": 2.5e+20, "valence_top_at": "Γ", "distance_to_the_next_valence_band_eV": 0.0}, "ground_state": {"method": "r²SCAN+rVV10", "program": "dft", "energy_above_hull_meV_per_atom": 18, "magnetic_order": "none"}, "run_times": {"this_property": ["r²SCAN+rVV10 single point with band energies, 6 runs (80 atoms, 16 k-points): from 25 s (bands at 28 k-points) to 1.7 min (bands at 320 k-points) on 16 vCPUs (AMD EPYC), summing to 7.0 min.", "BoltzTraP2, band interpolation and Boltzmann transport (80 atoms, 16 bands, 495 irreducible k-points): 10 s on 4 vCPUs (AMD EPYC).", "Together these used 1.9 vCPU-hours."]}}